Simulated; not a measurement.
{"material": "P-3m1 Sb₂Te(0001) on P6₃/mcm Ta₅N₆(0001)", "family": "joints between two conductors", "design": {"substrate": "Ta5N6", "film": "Sb2Te", "fit": 1}, "method": "One abrupt interface between two stoichiometric slabs in vacuum, at 0 K, with the film strained to the substrate. Indices are on the axes of each space group's standard setting. Each crystal was relaxed beforehand in r²SCAN+rVV10 in VASP. The learned potential PET-MAD ranked its faces and endings, and with D3 chose the arrangement, and but for magnetic metals and some other magnets set the film's thinning and inner displacements and each slab's far face, which DFT holds as they are. r²SCAN+rVV10 in our DFT code (PAW, 480 eV, dipole correction) relaxed up to 6 Å on each side of the interface, and the same atoms of each slab alone, for up to three pairs of endings. The values are those of the pair with the highest work of separation less the cost of its two cuts, which is the potential's less what the bare slabs gain in DFT.", "check_against_measurements": {"summary": "The works were compared with published values for 30 pairs. The 6 pairs of solid elements, whose values rest on estimated surface energies, were 0.27 J/m² off (root mean square), but the 24 of a metal on a carbide, nitride or boride, mostly measured as liquid drops and then raised by 28% (the median by which the solid metals' calculated surface energies exceed their liquids' measured surface tensions), were 1.3 J/m² too high on average, and their differences hardly beat predicting none (1.15 against 1.26 J/m²). The work functions of 41 faces, nearly all of elements, were 0.31 eV off, and 0.11 eV too low on average. Works between other compounds, and the distance, are unchecked. About a fifth of the library was added after this comparison: most of its magnets, ordered alloys and semimetals, every crystal of over 24 atoms, and those with Pr, Nd or a noble gas.", "properties": {"work of separation": {"bar": "missed, with an error in a change of 1.18 J/m², against a bar of 0.45 and 1.44 for predicting no change", "least_change_taken_as_resolved": "1.45 J/m²"}, "contact potential": {"bar": "missed, with an error in a change of 0.41 eV, against a bar of 0.30 and 0.82 for predicting no change", "least_change_taken_as_resolved": "0.45 eV"}}}, "warnings": ["Nothing tests how far the two crystals would react in time, or whether this interface could be grown. Other faces, endings or oxygen contents can give very different values."], "caution": "Some of these results are doubtful; see the notes after them.", "substrate": {"formula": "Ta5N6", "space_group": "P6_3/mcm", "lattice_lengths_A": [5.175, 5.175, 10.404], "face": "(0001)", "cells_in_the_ending": 1, "outer_planes_before_relaxing": "Ta, N₃ at 1.3 Å, Ta₃ at 2.6 Å (the cut goes through a plane of Ta₂, and leaves it partly filled, with Ta)", "on_the_relaxed_bare_face": "each element's outermost atom lies at a depth of 0.0 Å for Ta and 0.9 Å for N", "bare_work_function_eV": 3.98}, "film": {"formula": "Sb2Te", "space_group": "P-3m1", "lattice_lengths_A": [4.316, 4.316, 17.768], "face": "(0001)", "cells_in_the_ending": 1, "outer_planes_before_relaxing": "Sb, Sb at 1.5 Å", "on_the_relaxed_bare_face": "each element's outermost atom lies at a depth of 0.0 Å for Sb and 7.5 Å for Te", "note": "The lattice lengths are the unstrained crystal's, and the bare levels the strained film's.", "bare_work_function_eV": 4.73}, "fit": "4 cells of Sb₂Te(0001) on 3 of Ta₅N₆(0001), with [1-210] along [1-100], in 69.6 Å² and 135 atoms; the film is strained by +3.8% and +3.8% in the plane and −6.1% along its normal", "values": {"work_of_separation_J_per_m2": 1.82, "shortest_distance_across_A": 2.81, "contact_potential_eV": 0.75}, "standard_errors": {}, "definitions": {"work_of_separation_J_per_m2": "The energy to part the interface into two relaxed slabs, with the film still strained.", "shortest_distance_across_A": "The shortest distance between an atom of the substrate and one of the film.", "contact_potential_eV": "The film's work function less the substrate's, on the bare faces that join."}, "search": ["the learned potential PET-MAD, with D3's dispersion, relaxed 32 placings of 2 pairs of endings, and has a work of separation of 1.89 J/m² for this one", "Ta₅N₆ ends, before relaxing and in one cell of its face, in Ta, N₃ at 1.3 Å, Ta₃ at 2.6 Å (the cut goes through a plane of Ta₂, and leaves it partly filled, with Ta)", "Sb₂Te ends, before relaxing and in one cell of its face, in Sb, Sb at 1.5 Å"], "other_endings": ["in the same DFT with Sb₂Te ending in Te, Sb at 1.7 Å, which ranks 0.08 J/m² behind: contact potential +0.94 eV and work of separation 1.74 J/m², with a bare work function of 4.92 eV for Sb₂Te and Te–Ta nearest across (its joined cell's furthest atom, of Te, moved 0.37 Å)"], "bonding": "shortest distance across 2.81 Å (Sb–Ta, the film's atom first); contacts within 1.17 times their covalent radii and 0.7 Å of both atoms' shortest: Sb–Ta 8.6 per nm² at 2.81–3.15 Å", "structure": {"cell_A": [[0.0, 8.963, 0.0], [-7.762, -4.482, 0.0], [0.0, 0.0, 44.8]], "symbols": "Ta N N N Ta Ta Ta N N N Ta Ta N N N Ta Ta Ta N N N Ta Ta N N N Ta Ta Ta N N N Ta Ta N N N Ta Ta Ta N N N Ta Ta N N N Ta Ta Ta N N N Ta Ta N N N Ta Ta Ta N N N Ta Ta N N N Ta Ta Ta N N N Ta Ta N N N Ta Ta Ta N N N Ta Ta N N N Ta Ta Ta N N N Ta Te Sb Te Sb Te Sb Sb Sb Sb Te Sb Te Sb Te Sb Sb Sb Sb Te Sb Te Sb Te Sb Sb Sb Sb Te Sb Te Sb Te Sb Sb Sb Sb", "substrate_atoms": 99, "positions_from_the_learned_potential_A": [[-2.59, 1.49, 6.61], [-6.09, 1.5, 7.52], [-3.43, 2.93, 7.52], [-3.41, 0.04, 7.52], [-6.89, 3.04, 8.87], [-1.68, -0.04, 8.87], [-4.37, 1.48, 8.87], [-3.43, 0.01, 10.19], [-6.06, 1.5, 10.19], [-3.45, 2.96, 10.19], [-5.18, 2.98, 11.44], [-2.59, 1.49, 11.46], [-4.35, 4.48, 12.74], [-6.88, 2.96, 12.74], [-4.29, 1.53, 12.74], [-6.01, 1.45, 14.07], [-3.5, 0.0, 14.07], [-3.43, 3.03, 14.07], [-6.88, 2.96, 15.41], [-4.29, 1.53, 15.41], [-4.35, 4.48, 15.41], [-2.58, 1.49, 16.7], [-5.18, 2.99, 16.7], [-6.06, 1.5, 17.94], [-3.45, 2.96, 17.9], [-3.43, 0.0, 17.95], [-6.9, 3.04, 19.27], [-1.69, -0.03, 19.3], [-4.36, 1.47, 19.26], [-3.41, 0.09, 20.63], [-6.1, 1.5, 20.6], [-3.44, 2.94, 20.52], [-2.62, 1.55, 21.64], [-5.17, 5.97, 6.61], [-0.92, 1.5, 7.52], [-6.02, -1.55, 7.52], [-6.0, 4.52, 7.52], [-1.71, 3.04, 8.87], [-4.27, 4.44, 8.87], [-6.96, -3.0, 8.87], [-6.02, 4.49, 10.19], [-0.89, 1.5, 10.19], [-6.04, -1.52, 10.19], [-0.0, 2.98, 11.44], [-5.17, 5.97, 11.46], [-6.94, -0.0, 12.74], [-1.71, 2.96, 12.74], [-6.88, -2.96, 12.74], [-0.84, 1.45, 14.07], [-6.09, 4.48, 14.07], [-6.01, -1.45, 14.07], [-1.71, 2.96, 15.41], [-6.88, -2.96, 15.41], [-6.94, -0.0, 15.41], [-5.18, -2.99, 16.7], [-0.0, 2.98, 16.71], [-0.88, 1.5, 17.95], [-6.04, -1.52, 17.95], [-6.03, 4.5, 17.93], [-1.72, 3.04, 19.26], [-4.27, 4.44, 19.23], [-6.95, -3.0, 19.29], [-6.0, 4.51, 20.56], [-0.96, 1.52, 20.63], [-6.0, -1.58, 20.62], [-5.14, 5.91, 21.6], [-7.76, 1.49, 6.61], [-3.51, 5.99, 7.52], [-0.84, 7.41, 7.52], [-0.82, 4.52, 7.52], [-4.3, -1.44, 8.87], [-6.86, -0.04, 8.87], [-1.78, 5.96, 8.87], [-0.84, 4.49, 10.19], [-3.47, 5.98, 10.19], [-0.86, 7.44, 10.19], [-2.59, 7.47, 11.44], [-7.76, 1.49, 11.46], [-1.76, 0.0, 12.74], [-4.29, -1.53, 12.74], [-1.71, 6.01, 12.74], [-3.43, 5.93, 14.07], [-0.91, 4.48, 14.07], [-0.84, 7.51, 14.07], [-4.29, -1.53, 15.41], [-1.71, 6.01, 15.41], [-1.76, 0.0, 15.41], [-7.76, 1.49, 16.7], [-2.58, 7.47, 16.71], [-3.47, 6.0, 17.93], [-0.87, 7.45, 17.95], [-0.84, 4.49, 17.94], [-4.3, -1.44, 19.29], [-6.85, -0.05, 19.28], [-1.78, 5.96, 19.27], [-0.83, 4.53, 20.6], [-3.49, 5.96, 20.56], [-0.84, 7.41, 20.62], [-7.75, 1.47, 21.57], [-4.79, 5.32, 38.19], [-2.2, 5.32, 36.6], [-3.5, 3.07, 34.71], [-4.79, 5.32, 32.87], [-2.2, 5.31, 31.27], [-3.49, 3.07, 28.94], [-4.79, 5.33, 27.52], [-2.33, 5.24, 25.37], [-3.89, 3.74, 23.42], [-0.91, 3.08, 38.19], [-6.08, -1.4, 36.6], [-7.38, -3.65, 34.71], [-0.91, 3.07, 32.87], [-6.09, -1.41, 31.27], [-7.38, -3.65, 28.94], [-0.92, 3.07, 27.5], [-6.02, -1.51, 25.53], [-7.13, -3.63, 23.86], [-4.79, 0.84, 38.19], [-2.2, 0.84, 36.6], [-3.5, -1.41, 34.71], [-4.79, 0.83, 32.87], [-2.2, 0.83, 31.27], [-3.49, -1.41, 28.94], [-4.78, 0.84, 27.5], [-2.23, 0.88, 24.44], [-3.64, -1.62, 23.86], [-0.91, 7.56, 38.19], [-6.08, 3.08, 36.6], [-7.38, 0.83, 34.71], [-0.91, 7.56, 32.87], [-6.09, 3.07, 31.27], [-7.38, 0.83, 28.94], [-0.91, 7.56, 27.49], [-5.96, 3.15, 25.38], [-7.38, 0.84, 24.27]], "relaxed_positions_A": [[-2.59, 1.49, 6.61], [-6.09, 1.5, 7.52], [-3.43, 2.93, 7.52], [-3.41, 0.04, 7.52], [-6.89, 3.04, 8.87], [-1.68, -0.04, 8.87], [-4.37, 1.48, 8.87], [-3.43, 0.01, 10.19], [-6.06, 1.5, 10.19], [-3.45, 2.96, 10.19], [-5.18, 2.98, 11.44], [-2.59, 1.49, 11.46], [-4.35, 4.48, 12.74], [-6.88, 2.96, 12.74], [-4.29, 1.53, 12.74], [-6.01, 1.45, 14.07], [-3.5, 0.0, 14.07], [-3.43, 3.03, 14.07], [-6.88, 2.96, 15.41], [-4.29, 1.53, 15.41], [-4.35, 4.48, 15.41], [-2.58, 1.49, 16.71], [-5.17, 2.98, 16.65], [-6.06, 1.51, 17.9], [-3.45, 2.96, 17.88], [-3.43, 0.0, 17.91], [-6.9, 3.05, 19.24], [-1.69, -0.04, 19.26], [-4.37, 1.47, 19.23], [-3.41, 0.07, 20.58], [-6.1, 1.5, 20.56], [-3.44, 2.93, 20.49], [-2.61, 1.53, 21.59], [-5.17, 5.97, 6.61], [-0.92, 1.5, 7.52], [-6.02, -1.55, 7.52], [-6.0, 4.52, 7.52], [-1.71, 3.04, 8.87], [-4.27, 4.44, 8.87], [-6.96, -3.0, 8.87], [-6.02, 4.49, 10.19], [-0.89, 1.5, 10.19], [-6.04, -1.52, 10.19], [-0.0, 2.98, 11.44], [-5.17, 5.97, 11.46], [-6.94, 0.0, 12.74], [-1.71, 2.96, 12.74], [-6.88, -2.96, 12.74], [-0.84, 1.45, 14.07], [-6.09, 4.48, 14.07], [-6.01, -1.45, 14.07], [-1.71, 2.96, 15.41], [-6.88, -2.96, 15.41], [-6.94, 0.0, 15.41], [-5.18, -2.98, 16.71], [0.0, 2.98, 16.66], [-0.88, 1.51, 17.91], [-6.04, -1.53, 17.92], [-6.02, 4.49, 17.89], [-1.72, 3.04, 19.23], [-4.27, 4.44, 19.23], [-6.96, -3.01, 19.26], [-5.99, 4.5, 20.54], [-0.96, 1.52, 20.58], [-6.02, -1.57, 20.59], [-5.16, 5.93, 21.58], [-7.76, 1.49, 6.61], [-3.51, 5.99, 7.52], [-0.84, 7.41, 7.52], [-0.82, 4.52, 7.52], [-4.3, -1.44, 8.87], [-6.86, -0.04, 8.87], [-1.78, 5.96, 8.87], [-0.84, 4.49, 10.19], [-3.47, 5.98, 10.19], [-0.86, 7.44, 10.19], [-2.59, 7.47, 11.44], [-7.76, 1.49, 11.46], [-1.76, 0.0, 12.74], [-4.29, -1.53, 12.74], [-1.71, 6.01, 12.74], [-3.43, 5.93, 14.07], [-0.91, 4.48, 14.07], [-0.84, 7.51, 14.07], [-4.29, -1.53, 15.41], [-1.71, 6.01, 15.41], [-1.76, 0.0, 15.41], [-7.76, 1.5, 16.71], [-2.58, 7.47, 16.66], [-3.48, 6.0, 17.9], [-0.87, 7.44, 17.91], [-0.84, 4.49, 17.9], [-4.31, -1.44, 19.26], [-6.85, -0.06, 19.24], [-1.79, 5.95, 19.24], [-0.82, 4.51, 20.56], [-3.5, 5.97, 20.54], [-0.85, 7.41, 20.58], [-7.75, 1.47, 21.52], [-4.78, 5.34, 38.22], [-2.19, 5.34, 36.62], [-3.49, 3.1, 34.74], [-4.78, 5.34, 32.9], [-2.19, 5.34, 31.29], [-3.48, 3.1, 28.97], [-4.81, 5.33, 27.53], [-2.3, 5.33, 25.37], [-3.85, 3.78, 23.42], [-0.9, 3.1, 38.22], [-6.07, -1.38, 36.62], [-7.37, -3.62, 34.74], [-0.9, 3.1, 32.9], [-6.08, -1.38, 31.29], [-7.37, -3.62, 28.97], [-0.93, 3.07, 27.5], [-5.95, -1.54, 25.5], [-7.15, -3.64, 23.81], [-4.78, 0.86, 38.22], [-2.19, 0.86, 36.62], [-3.49, -1.38, 34.74], [-4.78, 0.86, 32.9], [-2.19, 0.86, 31.29], [-3.48, -1.38, 28.97], [-4.78, 0.87, 27.49], [-2.25, 0.94, 24.41], [-3.62, -1.63, 23.8], [-0.9, 7.58, 38.22], [-6.07, 3.1, 36.62], [-7.37, 0.86, 34.74], [-0.9, 7.58, 32.9], [-6.08, 3.1, 31.29], [-7.37, 0.86, 28.97], [-0.9, 7.57, 27.49], [-5.98, 3.14, 25.35], [-7.39, 0.81, 24.23]], "largest_force_eV_per_A": 0.075}, "notes_on_the_results": {"warnings": ["Sb₂Te has few states at its Fermi level, which its faces, strain or doping can therefore move, and it's calculated without spin–orbit coupling."]}, "run_times": ["structure search with the learned potential PET-MAD and D3 (135 atoms): 179 s on 16 vCPUs (Intel Xeon).", "r²SCAN+rVV10 relaxation of a slab in our DFT code, 4 runs (36 to 135 atoms): 24 to 233 s each on 16 vCPUs (AMD EPYC, Intel Xeon).", "r²SCAN+rVV10 single point of a slab in our DFT code, 2 runs (135 atoms): 388 to 726 s each on 60 vCPUs (AMD EPYC, Intel Xeon).", "r²SCAN+rVV10 relaxation of a slab in our DFT code (99 atoms): 280 s on 16 vCPUs (AMD EPYC).", "r²SCAN+rVV10 single point of a slab in our DFT code (99 atoms): 1,081 s on 60 vCPUs (Intel Xeon).", "r²SCAN+rVV10 single point of a slab in our DFT code, 2 runs (36 atoms): 87 to 193 s each on 16 vCPUs (AMD EPYC)."]}